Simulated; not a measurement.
{"formula": "C4H10BClN2O", "space_group": "P-1", "property": "relaxed structure and formation energy", "method": {"name": "r²SCAN+rVV10", "program": "dft", "known_error": "On molecular and organic crystals with hydrogen in our tests, none with a Hubbard U, it put 14 formation energies 0.1 eV per atom below their measured enthalpies, and made volumes 5% too small, on average. Its competing phases and elements may have used any of our builds. Put on one zero, their energies agreed within 0.13 meV per atom in nine of ten, but about one magnetic run in fifty ended in another state."}, "notes": ["The hull is built from a list of measured and predicted phases of these elements, in the same method. Most of those were relaxed by a learned potential and then loosely by DFT, which in a few left the potential's cell as it was.", "The formation energy leaves out zero-point energy, which matters with so much hydrogen, and in our tests those of compounds rich in N–H bonds lay 0.06 to 0.19 eV per atom below their measured enthalpies.", "The cohesive energy is relative to free atoms, and not to free molecules.", "An organic compound can lie far above the hull and still keep, since its bonds change only over high barriers.", "The groups are judged by their atoms' distances, and leave out bonds to metals.", "A label such as C1 counts that element's sites, in the structure's order.", "The formation energy is relative to graphite, H₂ molecules, α-rhombohedral B, O₂ molecules, N₂ molecules and Cl₂ molecules.", "Our list of phases has no other structure of this formula, so none was compared.", "In a crystal of molecules, the gap in r²SCAN+rVV10 was typically 35 to 45% narrower than by G₀W₀ in our tests."], "structure": {"cell": {"a": 6.241, "b": 6.373, "c": 9.268, "alpha": 84.87, "beta": 86.96, "gamma": 78.56}, "sites": [["C", "2i", 0.1377, 0.2879, 0.1737], ["C", "2i", 0.2747, 0.8039, 0.5063], ["C", "2i", 0.3015, 0.2687, 0.7463], ["C", "2i", 0.313, 0.0924, 0.1542], ["H", "2i", 0.1078, 0.324, 0.2861], ["H", "2i", 0.143, 0.7197, 0.4895], ["H", "2i", 0.133, 0.8644, 0.2417], ["H", "2i", 0.1815, 0.4256, 0.1097], ["H", "2i", 0.2406, 0.8877, 0.6047], ["H", "2i", 0.3173, 0.0454, 0.0439], ["H", "2i", 0.4312, 0.692, 0.5137], ["H", "2i", 0.4231, 0.5402, 0.293], ["H", "2i", 0.4571, 0.6716, 0.0928], ["H", "2i", 0.4711, 0.1291, 0.1769], ["B", "2i", 0.4659, 0.6933, 0.2204], ["O", "2i", 0.2832, 0.9731, 0.3952], ["N", "2i", 0.1276, 0.2442, 0.725], ["N", "2i", 0.2867, 0.9011, 0.2514], ["Cl", "2i", 0.1187, 0.7448, 0.8931]], "relaxed_in": "r²SCAN+rVV10", "before_relaxation": {"source": "a measured one from the Crystallography Open Database", "space_group": "P-1", "cell": {"a": 6.279, "b": 6.503, "c": 9.605, "alpha": 83.09, "beta": 87.37, "gamma": 78.44}, "sites": [["C", "2i", 0.1428, 0.2841, 0.1683], ["C", "2i", 0.2681, 0.8167, 0.5008], ["C", "2i", 0.3013, 0.2691, 0.7481], ["C", "2i", 0.3131, 0.0873, 0.1512], ["H", "2i", 0.1345, 0.3128, 0.2675], ["H", "2i", 0.1398, 0.7598, 0.4836], ["H", "2i", 0.174, 0.87, 0.252], ["H", "2i", 0.1851, 0.4066, 0.1101], ["H", "2i", 0.2466, 0.8813, 0.5888], ["H", "2i", 0.3068, 0.0503, 0.0547], ["H", "2i", 0.3964, 0.7021, 0.5076], ["H", "2i", 0.421, 0.555, 0.299], ["H", "2i", 0.45, 0.676, 0.114], ["H", "2i", 0.4585, 0.1198, 0.1621], ["B", "2i", 0.4629, 0.6926, 0.2246], ["O", "2i", 0.2998, 0.9729, 0.3876], ["N", "2i", 0.1289, 0.2454, 0.7312], ["N", "2i", 0.2899, 0.9012, 0.2514], ["Cl", "2i", 0.1185, 0.7474, 0.8836]]}}, "values": {"formation_energy_eV_per_atom": -0.173, "energy_above_hull_meV_per_atom": 453, "cohesive_energy_eV_per_atom": 4.08, "band_gap_eV": 5.55, "gap_is_direct": false, "least_direct_gap_eV": 5.6, "density_g_per_cm3": 1.37, "volume_Å3_per_atom": 9.46, "magnetic_order": "none", "covalent_groups_of_non_metals_per_formula_unit": {"C4H10BClN2O": 1}, "dimensions_of_bonding": 0, "is_polar": false, "nearest_neighbours_Å": {"H–N": 1.04, "C–H": 1.09, "C–N": 1.16, "H–B": 1.2, "C–O": 1.43, "C–Cl": 1.8}, "neighbours": {"C1": "2 H at 1.09 Å (110° apart), 1 C at 1.50 Å and 1 Cl at 1.80 Å (C–C–Cl 111°)", "C2": "3 H at 1.09 Å and 1 O at 1.43 Å", "C3": "1 N at 1.16 Å and 1 B at 1.57 Å (N–C–B 178°)", "C4": "2 H at 1.09 Å (109° apart), 1 N at 1.48 Å and 1 C at 1.50 Å (N–C–C 115°)", "H1, H2, H4, H5, H6, H7 and H10": "1 C at 1.09 Å", "H3": "1 N at 1.04 Å, facing 1 N at 1.89 Å (N–H···N 164°)", "H8 and H9": "1 B at 1.20 to 1.21 Å", "B": "2 H at 1.20 and 1.21 Å (111° apart), 1 C at 1.57 Å and 1 N at 1.59 Å (C–B–N 110°)", "O": "1 C at 1.43 Å and 1 N at 1.45 Å (C–O–N 112°)", "N1": "1 C at 1.16 Å", "N2": "1 H at 1.04 Å, 1 O at 1.45 Å, 1 C at 1.48 Å and 1 B at 1.59 Å", "Cl": "1 C at 1.80 Å"}, "lowest_mixture_of_other_formulas": [{"formula": "NH4Cl", "space_group": "P-43m", "share_of_atoms": 0.316, "formation_energy_eV_per_atom": -0.706, "structure_is_from": "the Materials Project"}, {"formula": "CH4", "space_group": "I-43m", "share_of_atoms": 0.263, "formation_energy_eV_per_atom": -0.258, "structure_is_from": "the Materials Project"}, {"formula": "C", "share_of_atoms": 0.158}, {"formula": "NH4B3O5", "space_group": "C2/c", "share_of_atoms": 0.137, "formation_energy_eV_per_atom": -1.793, "structure_is_from": "the Materials Project"}, {"formula": "NH3", "space_group": "P2_13", "share_of_atoms": 0.084, "formation_energy_eV_per_atom": -0.365, "structure_is_from": "the Materials Project"}, {"formula": "BN", "space_group": "P6_3/mmc", "share_of_atoms": 0.042, "formation_energy_eV_per_atom": -1.409, "structure_is_from": "the Materials Project"}], "energy_above_that_mixture_meV_per_atom": 453}, "measured": ["Measured at 173 K: a = 6.279 Å, b = 6.503 Å, c = 9.605 Å, α = 83.09°, β = 87.37° and γ = 78.44° (Chem.Commun., 2011; COD 7106386). The relaxed volume is 5.7% smaller. In the measured cell, the relaxed fractional coordinates put every atom but H within 0.13 Å of its measured place, and every H within 0.29 Å. A measured place of H is often rough, above all where it was found with X-rays, which hardly see H and put it too near the atom that it is bonded to.", "Measured: volume 10.04 Å³/atom (173 K, diffraction)."], "notes_on_the_results": {"notes": ["DFT reaches this structure both by itself and after a learned potential has taken the relaxation's first steps. No distortion of lower symmetry was looked for, except any that an order of spins or orbitals brings, so the crystal may be unstable against one.", "Its volume ends 6% smaller than in the measured structure from which it began. The calculation leaves out thermal and zero-point expansion.", "The strongest bonds, judged by their lengths, form separate C₄H₁₀BON₂Cl groups, and the shortest contact between those is H–N at 1.89 Å. Between atoms other than H it is N–N at 2.91 Å.", "The relaxed crystal is itself among the listed phases, and the Materials Project or the COD lists a sample in its space group.", "No moments survive from a start with parallel spins.", "The band gap is indirect, from the zone-boundary point k = (0.5, 0.5, 0.5) to the zone-boundary point k = (0, 0.5, 0). The least direct gap lies at the zone-boundary point k = (0, 0.5, 0). Here k is in the reciprocal axes of the conventional cell."]}, "run_times": {"relaxation_and_ground_state": ["The learned potential PET-MAD, first guess at the structure, which DFT may not use (38 atoms): 33 s on 4 vCPUs (AMD EPYC).", "r²SCAN+rVV10 single point, 2 runs (38 atoms, 24 k-points, spin-polarised): 11 to 12 s each on 16 vCPUs (Intel Xeon).", "r²SCAN+rVV10 relaxation, 5 runs (38 atoms): from 16 s (32 k-points, 2 steps) to 27 s (24 k-points, 15 steps) on 16 vCPUs (Intel Xeon), summing to 1.9 min.", "r²SCAN+rVV10 single point with band energies, 2 runs (38 atoms, 32 k-points): 11 s (bands at 52 k-points) and 23 s (bands at 135 k-points) on 16 vCPUs (Intel Xeon).", "Together these used 48 vCPU-minutes."]}}